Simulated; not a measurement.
{"title": "Sn (second layer) + Si (top layer) → Sn (top layer) + Si (second layer), on H-covered Si(001)-2×1, strained by +3.0% in its plane", "sort": "direct exchange between the top two layers", "process": "epitaxy on Si from the vapour, or its doping, pretreatment or contamination", "equation": "Sn (second layer) + Si (top layer) → Sn (top layer) + Si (second layer)", "surface": "H-covered Si(001)-2×1, strained by +3.0% in its plane: rows of dimers, eight to a cell. Each dangling bond bears H.", "series": [{"series": "direct exchange between the top two layers, as the dopant changes (crystal: Si; face: (001)-2×1; cover: H; strain: strained by +3.0% in its plane)", "what_changes": "the dopant", "here": "Sn"}, {"series": "direct exchange between the top two layers, as the strain changes (dopant: Sn; crystal: Si; face: (001)-2×1; cover: H)", "what_changes": "the strain", "here": "strained by +3.0% in its plane"}, {"series": "direct exchange between the top two layers, as the cover changes (dopant: Sn; crystal: Si; face: (001)-2×1; strain: strained by +3.0% in its plane)", "what_changes": "the cover", "here": "H"}], "method": {"slab": "The slab has 7 atomic layers, and was built, before its strain, at the bulk's r²SCAN+rVV10 lattice constants. Its lowest two layers are held, as is the underside's ending of H. The top's reconstruction and cover were chosen, and weren't tested against others. For this record DFT relaxed all but the 64 held atoms of the slab's 160 (SnSi₁₁₁H₄₈), in a periodic cell of 15.84 by 15.84 Å at 90° (2.51 nm²) that is 22.5 Å high.", "dft": "Plane-wave PAW DFT in our DFT code, with a cutoff of 510 eV (around which the plane waves fade out), the single k-point (0.25, 0.25), Gaussian smearing of 0.02 eV and a dipole correction. Structures were converged on r²SCAN+rVV10's own forces, to 0.03 eV/Å unless a doubt says otherwise, by our optimiser, in which a learned potential only chooses the next point. Each energy is then a single point with a search for lower electronic states, magnetic ones included. The values in HSE06-D3(BJ), rev-vdW-DF2 and RPBE are such single points on r²SCAN+rVV10's structures, and not those methods' own minima or saddles. RPBE has no dispersion term, so can put a state that dispersion binds, as it does a large adsorbed molecule, far too high.", "search": "Paths were searched with the potential PET-MAD (PET-MAD-S 1.6, learned from r²SCAN without spin), with D3(BJ) added. It relaxed 32 chains of images to 2 given ends, and found 32 paths, repeats included. 3 of the lowest paths were then tried in DFT. The record gives one that runs downhill from the gas if there is one, and otherwise the lowest, preferring those without side reactions. Each saddle has a negative curvature in DFT, and was followed down on both sides. A lower path, or another reaction altogether, may exist.", "zero_point_terms": "They are harmonic, from the vibrations of 10 atoms at and around the reacting bonds, with all the others held. Each is for r²SCAN+rVV10's own states, and needn't suit a method whose value is between others.", "warnings": "The optimiser's points go through the program's interface for dynamics, which can warn of a trajectory's energy whenever the search jumps to an unrelated structure. A real change of electronic state at a given structure shows against its single point, and is then listed as a doubt."}, "known_errors": ["This sort of step hasn't been checked against measurements. Where 17 of our saddles' energies from the gas were set against experiments, mostly for small molecules on silicon and metals, r²SCAN+rVV10 was off by 0.38 eV on average (70% of their mean size), and too low in 16. On the same structures the error was 0.30 eV (55%) in rev-vdW-DF2, 0.28 eV (51%) in RPBE.", "In 94 random steps of this kind, a second search with two to four times the tries found a path more than 0.1 eV lower, or one with no barrier, in 6, where barriers averaged 1.0 eV. Six slower ones hadn't ended, and neither search can find a mechanism that wasn't among its routes.", "On our structures, mostly of non-metals, VASP's single points repeated 133 of r²SCAN+rVV10's barriers to 0.008 eV on average (1% of their mean size), and 159 reaction energies to 0.012 eV (1%). A finer k-mesh moved such values by under 0.01 eV on average (under 1%), and by 0.17 eV at most.", "Energies are electronic ones, extrapolated to no smearing, with no zero-point, thermal or entropy terms and no spin–orbit coupling. They hold for this slab and coverage, and the slab's size wasn't varied for this case."], "reacting_bonds": {"site_and_mechanism": "the two bonded atoms swap places directly, with no adatom or vacancy to help"}, "outcome": "5 saddles were found on the path.", "values": [{"quantity": "barrier", "definition": "The energy of saddle 4 less that of the surface before the step. It's the path's largest rise from a minimum to a later saddle. In HSE06-D3(BJ) and rev-vdW-DF2, another of the path's saddles or minima gives a larger value, which is the one given.", "eV": {"r²SCAN+rVV10": 3.23, "HSE06-D3(BJ)": 3.24, "rev-vdW-DF2": 2.86, "RPBE": 2.92}, "agreement": "The slab's 3 methods with dispersion span 0.38 eV, or 12% of r²SCAN+rVV10's value.", "zero_point_term_to_add_eV": {"r²SCAN+rVV10": -0.08}}, {"quantity": "reverse barrier", "definition": "The energy of saddle 4 less that of the path's end. It's the largest such rise on the way back from the path's end. In HSE06-D3(BJ) and rev-vdW-DF2, another of the path's saddles or minima gives a larger value, which is the one given.", "eV": {"r²SCAN+rVV10": 3.06, "HSE06-D3(BJ)": 3.07, "rev-vdW-DF2": 2.73, "RPBE": 2.81}, "agreement": "The slab's 3 methods with dispersion span 0.34 eV, or 11% of r²SCAN+rVV10's value.", "zero_point_term_to_add_eV": {"r²SCAN+rVV10": -0.05}}, {"quantity": "reaction energy", "definition": "The energy of the path's end less that of the surface before the step. It's negative where the step releases energy. The product is the minimum in which this path ends, and may not be the lowest.", "eV": {"r²SCAN+rVV10": 0.16, "HSE06-D3(BJ)": 0.17, "rev-vdW-DF2": 0.14, "RPBE": 0.11}, "agreement": "The slab's 3 methods with dispersion agree on the sign, and span 0.03 eV, or 19% of r²SCAN+rVV10's value. RPBE, without dispersion, has the same sign as r²SCAN+rVV10.", "zero_point_term_to_add_eV": {"r²SCAN+rVV10": -0.03}}], "rate_constants": {"about": "log₁₀ of rates in s⁻¹ over one saddle at one site, by harmonic transition-state theory. Each takes its method's energies, and r²SCAN+rVV10's quantum vibrations of the atoms that the zero-point terms cover, with those under 50 cm⁻¹ raised to that. The spread is that of the methods with dispersion. It isn't the whole error, since tunnelling, other paths, anharmonic motion and the other atoms' entropy are left out. None is given where a barrier is too low for the theory, or from a molecule that the method binds by under 3kT. They haven't been checked against measurements, and aren't rates of growth or etching.", "tables": [{"of": "From the surface before the step over saddle 4. In HSE06-D3(BJ) and rev-vdW-DF2 another saddle or minimum gives a larger rise, so there the step is probably slower.", "rates": [{"celsius": 400, "log10_per_second": {"r²SCAN+rVV10": -9.7, "HSE06-D3(BJ)": -9.0, "rev-vdW-DF2": -6.5, "RPBE": -7.4}, "spread_in_decades": 3.2}, {"celsius": 600, "log10_per_second": {"r²SCAN+rVV10": -4.2, "HSE06-D3(BJ)": -3.7, "rev-vdW-DF2": -1.8, "RPBE": -2.4}, "spread_in_decades": 2.4}, {"celsius": 800, "log10_per_second": {"r²SCAN+rVV10": -0.8, "HSE06-D3(BJ)": -0.4, "rev-vdW-DF2": 1.2, "RPBE": 0.7}, "spread_in_decades": 2.0}, {"celsius": 1000, "log10_per_second": {"r²SCAN+rVV10": 1.6, "HSE06-D3(BJ)": 1.9, "rev-vdW-DF2": 3.3, "RPBE": 2.8}, "spread_in_decades": 1.7}]}, {"of": "Backwards from the path's end over saddle 4. In HSE06-D3(BJ) and rev-vdW-DF2 another saddle or minimum gives a larger rise, so there the step is probably slower.", "rates": [{"celsius": 400, "log10_per_second": {"r²SCAN+rVV10": -8.8, "HSE06-D3(BJ)": -8.1, "rev-vdW-DF2": -5.8, "RPBE": -6.9}, "spread_in_decades": 3.0}, {"celsius": 600, "log10_per_second": {"r²SCAN+rVV10": -3.6, "HSE06-D3(BJ)": -3.0, "rev-vdW-DF2": -1.3, "RPBE": -2.1}, "spread_in_decades": 2.3}, {"celsius": 800, "log10_per_second": {"r²SCAN+rVV10": -0.3, "HSE06-D3(BJ)": 0.1, "rev-vdW-DF2": 1.6, "RPBE": 0.9}, "spread_in_decades": 1.9}, {"celsius": 1000, "log10_per_second": {"r²SCAN+rVV10": 2.0, "HSE06-D3(BJ)": 2.3, "rev-vdW-DF2": 3.6, "RPBE": 3.0}, "spread_in_decades": 1.6}]}]}, "notes": ["HSE06-D3(BJ)'s values are less sure, since the program warned of saddle 1 and saddle 4 (dispersion reference change)."], "states": {"about": "All of these are r²SCAN+rVV10's, unless a key names another method. An atom's number is its place in the cell, and a bonded neighbour is any atom within about 1.3 times the sum of the covalent radii, which at a saddle can be a mere contact. Energies count from the surface before the step, with any arriving gas far away. An imaginary wavenumber is from DFT's curvature along a direction that the optimiser's model gave, so its size is a lower limit. Stiff vibrations are the harmonic ones above 1300 cm⁻¹, of the atoms around the reacting bonds alone. Bader's charges are left out where their basins were doubtful, and on a slab with covalent bonds between like atoms, where their signs can mislead. Löwdin's are on another scale, and are too positive by the electrons that their orbitals miss, as their mean shows. Atoms' moments are Hirshfeld's. A slab's gap and edges are those of the whole thin slab at its k-points, surface states and underside included, so they aren't the material's own. Those points omit Γ, so they can overstate even the slab's gap, and serve only to compare states. The dipole is the whole cell's, and is positive where its positive end is on top.", "in_order": [{"state": "the surface before the step", "is": "a minimum", "energy_eV": 0.0, "stiff_vibrations_per_cm": [2151, 2158, 2160], "bonded_neighbours_Å": {"Si7": "H151 1.49, Si19 2.37, Si8 2.41, Sn23 2.59", "Sn23": "Si11 2.59, Si7 2.59, Si39 2.60, Si38 2.60"}, "loewdin_charges_e": {"Si7": 0.11, "Sn23": 0.15, "mean of all atoms": 0.04}, "gap_eV": {"r²SCAN+rVV10": 1.66, "HSE06-D3(BJ)": 2.11}, "band_edges_from_the_vacuum_eV": {"r²SCAN+rVV10": {"highest_filled": -5.42, "lowest_empty": -3.76}, "HSE06-D3(BJ)": {"highest_filled": -5.66, "lowest_empty": -3.55}}, "dipole_e_Å": 0.16}, {"state": "the path's start", "is": "a minimum", "energy_eV": 0.0}, {"state": "saddle 1", "is": "a saddle", "energy_eV": 1.67, "imaginary_wavenumber_per_cm": 229, "stiff_vibrations_per_cm": [1689, 2142, 2154], "bonded_neighbours_Å": {"Si7": "H151 1.58, Si8 2.42, Si19 2.91, Sn23 2.61", "Sn23": "Si39 2.58, Si38 2.60, Si11 2.60, Si7 2.61"}, "loewdin_charges_e": {"Si7": -0.03, "Sn23": 0.15, "mean of all atoms": 0.04}, "gap_eV": {"r²SCAN+rVV10": 1.38, "HSE06-D3(BJ)": 1.77}, "dipole_e_Å": 0.06, "other_bonds_since_the_reactants": "Si19–H151 formed"}, {"state": "intermediate 1", "is": "a minimum", "energy_eV": 1.65, "other_bonds_since_the_reactants": "Si19–H151 formed, and Si7–Si19 parted"}, {"state": "saddle 2", "is": "a saddle", "energy_eV": 3.16, "imaginary_wavenumber_per_cm": 166, "stiff_vibrations_per_cm": [2128, 2138, 2161], "bonded_neighbours_Å": {"Si7": "Si8 2.30, Si39 2.50, Si24 2.65, Sn23 2.53", "Sn23": "Si7 2.53, Si38 2.63, Si11 2.66"}, "loewdin_charges_e": {"Si7": 0.01, "Sn23": 0.19, "mean of all atoms": 0.04}, "moments_muB": {"cell": 0.0}, "gap_eV": {"r²SCAN+rVV10": 0.52, "HSE06-D3(BJ)": 0.83}, "dipole_e_Å": 0.12, "other_bonds_since_the_reactants": "Si7–Si24, Si7–Si39 and Si19–H151 formed, and Si7–Si19, Si7–H151 and Sn23–Si39 parted"}, {"state": "intermediate 2", "is": "a minimum", "energy_eV": 2.31, "other_bonds_since_the_reactants": "Si7–Si11, Si7–Si39 and Si19–H151 formed, and Si7–Si19, Si7–H151 and Sn23–Si39 parted"}, {"state": "saddle 3", "is": "a saddle", "energy_eV": 2.43, "imaginary_wavenumber_per_cm": 44, "stiff_vibrations_per_cm": [2038, 2141, 2153], "bonded_neighbours_Å": {"Si7": "Si39 2.33, Si11 2.46, Si8 2.46, Sn23 2.52", "Sn23": "Si7 2.52, Si38 2.69"}, "loewdin_charges_e": {"Si7": -0.01, "Sn23": 0.24, "mean of all atoms": 0.04}, "gap_eV": {"r²SCAN+rVV10": 1.23, "HSE06-D3(BJ)": 1.66}, "dipole_e_Å": 0.17, "other_bonds_since_the_reactants": "Si7–Si11, Si7–Si39 and Si19–H151 formed, and Si7–Si19, Si7–H151, Si11–Sn23 and Sn23–Si39 parted"}, {"state": "intermediate 3", "is": "a minimum", "energy_eV": 2.36, "other_bonds_since_the_reactants": "Si7–Si11, Si7–Si39 and Si19–H151 formed, and Si7–Si19, Si7–H151, Si11–Sn23 and Sn23–Si39 parted"}, {"state": "saddle 4", "is": "a saddle", "energy_eV": 3.23, "imaginary_wavenumber_per_cm": 139, "stiff_vibrations_per_cm": [1837, 2058, 2155], "bonded_neighbours_Å": {"Si7": "Si39 2.34, Si11 2.34, Si38 2.92, Sn23 2.53", "Sn23": "H151 2.09, Si7 2.53, Si38 2.90"}, "loewdin_charges_e": {"Si7": 0.02, "Sn23": 0.43, "mean of all atoms": 0.04}, "gap_eV": {"r²SCAN+rVV10": 0.5, "HSE06-D3(BJ)": 0.83}, "dipole_e_Å": 0.14, "other_bonds_since_the_reactants": "Si7–Si11, Si7–Si38, Si7–Si39, Si19–H151 and Sn23–H151 formed, and Si7–Si8, Si7–Si19, Si7–H151, Si11–Sn23 and Sn23–Si39 parted"}, {"state": "intermediate 4", "is": "a minimum", "energy_eV": 0.83, "other_bonds_since_the_reactants": "Si7–Si11, Si7–Si38, Si7–Si39, Si8–Sn23, Si19–H151 and Sn23–H151 formed, and Si7–Si8, Si7–Si19, Si7–H151, Si11–Sn23, Sn23–Si38 and Sn23–Si39 parted"}, {"state": "saddle 5", "is": "a saddle", "energy_eV": 1.38, "imaginary_wavenumber_per_cm": 701, "stiff_vibrations_per_cm": [1676, 2150, 2153], "bonded_neighbours_Å": {"Si7": "Si39 2.37, Si11 2.38, Si38 2.40, Sn23 2.62", "Sn23": "H151 1.76, Si7 2.62, Si8 2.65, Si19 2.91"}, "loewdin_charges_e": {"Si7": -0.02, "Sn23": 0.12, "mean of all atoms": 0.04}, "gap_eV": {"r²SCAN+rVV10": 1.43, "HSE06-D3(BJ)": 1.79}, "dipole_e_Å": 0.13, "other_bonds_since_the_reactants": "Si7–Si11, Si7–Si38, Si7–Si39, Si8–Sn23, Si19–Sn23 and Sn23–H151 formed, and Si7–Si8, Si7–Si19, Si7–H151, Si11–Sn23, Sn23–Si38 and Sn23–Si39 parted"}, {"state": "the path's end", "is": "a minimum", "energy_eV": 0.16, "stiff_vibrations_per_cm": [1860, 2152, 2157], "bonded_neighbours_Å": {"Si7": "Si11 2.37, Si39 2.37, Si38 2.41, Sn23 2.60", "Sn23": "H151 1.72, Si7 2.60, Si19 2.60, Si8 2.64"}, "loewdin_charges_e": {"Si7": -0.03, "Sn23": 0.28, "mean of all atoms": 0.04}, "gap_eV": {"r²SCAN+rVV10": 1.66, "HSE06-D3(BJ)": 2.11}, "dipole_e_Å": 0.14, "other_bonds_since_the_reactants": "Si7–Si11, Si7–Si38, Si7–Si39, Si8–Sn23, Si19–Sn23 and Sn23–H151 formed, and Si7–Si8, Si7–Si19, Si7–H151, Si11–Sn23, Sn23–Si38 and Sn23–Si39 parted"}]}, "structures": {"about": "Positions in Å of the reacting groups and the atoms that hold them, with the vacuum along +z. The slab is periodic in its plane, so two bonded atoms may be printed a cell apart. The minima and saddles are r²SCAN+rVV10's.", "the path's start": "Si7 8.77 3.77 14.94; Si8 11.18 3.92 14.81; Si11 8.78 8.11 14.94; Si19 8.07 1.94 13.61; Sn23 7.96 5.94 13.79; Si24 11.76 5.94 13.63; Si38 5.79 5.94 12.36; Si39 9.95 5.94 12.12; H151 8.34 3.65 16.37", "saddle 1": "Si7 8.86 4.03 15.42; Si8 11.20 3.92 14.83; Si11 8.76 8.07 14.92; Si19 8.07 1.92 13.57; Sn23 7.98 5.86 13.78; Si24 11.76 5.93 13.63; Si38 5.80 5.93 12.36; Si39 9.96 5.94 12.11; H151 8.07 2.68 15.19", "saddle 2": "Si7 9.68 5.28 14.76; Si8 11.56 3.95 14.77; Si11 8.83 8.17 14.94; Si19 7.99 1.86 13.58; Sn23 7.30 6.05 14.43; Si24 11.97 6.03 13.63; Si38 5.78 5.95 12.29; Si39 9.97 5.83 12.33; H151 8.01 3.01 14.53", "saddle 3": "Si7 9.13 5.51 14.20; Si8 11.19 4.30 14.76; Si11 9.08 7.85 14.93; Si19 7.91 1.79 13.57; Sn23 6.71 5.30 14.87; Si24 12.04 6.08 13.50; Si38 5.80 5.90 12.42; Si39 10.12 5.96 12.14; H151 7.87 2.88 14.60", "saddle 4": "Si7 8.41 6.00 13.85; Si8 11.20 4.07 14.95; Si11 8.84 8.07 14.87; Si19 7.98 1.79 13.47; Sn23 6.66 4.48 14.84; Si24 11.87 5.92 13.65; Si38 5.87 5.87 12.43; Si39 10.03 5.93 12.17; H151 8.06 2.98 14.46", "saddle 5": "Si7 8.00 6.01 13.58; Si8 11.31 3.92 14.83; Si11 8.66 7.97 14.75; Si19 8.05 1.95 13.59; Sn23 8.72 4.20 15.32; Si24 11.75 5.93 13.61; Si38 5.91 5.95 12.39; Si39 9.88 5.92 12.15; H151 7.70 2.77 15.51", "the path's end": "Si7 8.02 6.04 13.60; Si8 11.29 3.96 14.83; Si11 8.69 7.98 14.77; Si19 8.02 1.88 13.60; Sn23 8.66 3.96 15.01; Si24 11.76 5.94 13.60; Si38 5.93 5.96 12.39; Si39 9.89 5.94 12.14; H151 8.08 3.97 16.63"}, "run_times": ["r²SCAN+rVV10 relaxation in our DFT code, with the learned potential PET-MAD choosing the steps, 4 runs (160 atoms): 63 to 97 s each on 16 vCPUs (AMD EPYC).", "r²SCAN+rVV10 single point in our DFT code, with a search for lower electronic states, 26 runs (160 atoms): 95 to 830 s each on 16 vCPUs (AMD EPYC, AMD EPYC 9755, Intel Xeon).", "search for the step's paths with the learned potential PET-MAD and D3(BJ) (160 atoms): 7,007 s on 16 vCPUs (AMD EPYC).", "r²SCAN+rVV10 search for saddles and their ends in our DFT code, with the learned potential PET-MAD choosing the steps, 2 runs (160 atoms): 3,888 to 13,715 s each on 16 vCPUs (AMD EPYC, Intel Xeon).", "rev-vdW-DF2 single point in our DFT code, with a search for lower electronic states (160 atoms): 96 s on 16 vCPUs (Intel Xeon).", "RPBE single point in our DFT code, with a search for lower electronic states (160 atoms): 128 s on 16 vCPUs (AMD EPYC 9755).", "HSE06-D3(BJ) single point in our DFT code, with a search for lower electronic states (160 atoms): 553 s on 16 vCPUs (AMD EPYC).", "rev-vdW-DF2 single points on 6 structures in our DFT code, with a search for lower electronic states (160 atoms): 878 s on 16 vCPUs (Intel Xeon).", "RPBE single points on 6 structures in our DFT code, with a search for lower electronic states (160 atoms): 977 s on 16 vCPUs (Intel Xeon).", "HSE06-D3(BJ) single points on 6 structures in our DFT code, with a search for lower electronic states (160 atoms): 12,846 s on 16 vCPUs (Intel Xeon).", "r²SCAN+rVV10 force constants by finite differences in our DFT code, 7 runs (160 atoms): 626 to 15,209 s each on 16 vCPUs (AMD EPYC, AMD EPYC 9755, Intel Xeon)."]}